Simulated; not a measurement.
{"formula": "RbYVBr6", "space_group": "P-31c", "property": "magnetic ground state among collinear orders", "method": {"name": "r²SCAN+U+rVV10 (U = 1 eV on V)", "program": "dft", "known_error": "On oxides and halides with a U in our tests, it told rightly whether a magnet has a net moment or is an antiferromagnet in 158 of 184, missed measured ordered moments by 0.3 μB on average, and gave an order to 10 of 11 that really have none. Its competing phases and elements may have used any of our builds. Put on one zero, their energies agreed within 0.13 meV per atom in nine of ten, but about one magnetic run in fifty ended in another state."}, "notes": ["The moments are spins alone, and a site's is that within a sphere whose radius is about 0.4 of its atom's shortest bond.", "In our tests on five chlorides and bromides, the gap in r²SCAN with a U was up to 1.5 eV too narrow."], "caution": "Some of these results are doubtful; see the notes after them.", "values": {"magnetic_order": "ferromagnetic", "kind_of_order_is_decided_in_this_method": false, "net_moment_μB_per_formula_unit": 3.0, "magnetisation_T": 0.11, "site_moments_μB": {"V": 2.6}, "list_of_orders": [{"order": "spins opposed in none of the V–V pairs at 6.99 Å and all at 8.53 Å", "energy_meV_per_magnetic_atom": 0.0}, {"order": "spins opposed in none of the V–V pairs at 6.99 Å and half at 8.53 Å", "energy_meV_per_magnetic_atom": 0.0}, {"order": "parallel spins", "energy_meV_per_magnetic_atom": 0}, {"order": "spins opposed in 2/3 of the V–V pairs at 6.99 Å and 1/3 at 8.53 Å", "energy_meV_per_magnetic_atom": 0.3}]}, "structure": {"cell": {"a": 6.994, "c": 15.028}, "sites": [["Rb", "2b", 0, 0, 0], ["Y", "2c", "1/3", "2/3", 0.25], ["V", "2d", "2/3", "1/3", 0.25], ["Br", "12i", 0.0145, 0.3726, 0.6455]], "relaxed_in": "r²SCAN+U+rVV10 (U = 1 eV on V)", "starting_structure": "a calculated one from the Alexandria database"}, "ground_state": {"method": "r²SCAN+U+rVV10", "program": "dft", "energy_above_hull_meV_per_atom": 36}, "notes_on_the_results": {"notes": ["By their coarse meshes of k-points, the list's energies can be several meV off.", "The lowest orders that were compared lie within 1 meV per magnetic atom of each other, so in this method the crystal would order only below about 10 K, if at all, unless other pairs of spins couple more strongly.", "The magnetic order is undecided, since the lowest states are too close to rank with confidence. One of them has opposed spins and no net moment, and the values are for another.", "This is the lowest state found from seven collinear starts. The list's distances and energies, per V, are from rougher runs with fewer k-points, on the structure relaxed from parallel spins. With the full k-points, and relaxed only where that promised a gain, the best other state lies within 0.1 meV per V of it. The list leaves out further states, from +0.3 up."]}}